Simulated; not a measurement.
{"defect": "a vacancy of O", "passivant": "2 F", "place": "0.3 Å into the amorphous HfO₂ from interface 1, amorphous HfO₂ under amorphous SiO₂", "stack": "amorphous HfO₂ on amorphous SiO₂ (model 2)", "series": ["the passivants of one O vacancy (at O211, a vacancy of O) in a stack of amorphous HfO₂ on amorphous SiO₂ (model 2), by the passivant"], "model": "The clean cell has 225 atoms and is 11.0 × 11.0 Å in the plane. It repeats 12 Å of amorphous HfO₂ and 13 Å of amorphous SiO₂, with no vacuum. The periodic stack has 12 Å of amorphous HfO₂ and 13 Å of amorphous SiO₂, with two abrupt interfaces and no hydrogen. Both glasses were melted and quenched together, with walls to keep their cations from mixing, on the learned potential NEP89, and then annealed on the learned potential PET-MAD, while a restraint kept the layers from polarising along the normal. This one was chosen from 12 that r²SCAN relaxed, by their energies, gaps, built-in fields and odd coordinations. r²SCAN aged it by keeping whichever of 630 local disturbances lowered it, and relaxed its atoms and its period at a fixed area. It is one model of many possible local structures.", "method": "Plane-wave PAW DFT in our DFT code, with waves that fade out about a cutoff of 510 eV and end at 561, the one k-point (¼, ¼, ¼) and 0.01 eV of Gaussian smearing. The meta-GGA r²SCAN and the screened hybrid HSE06 each relaxed all the atoms, at a fixed lattice. The learned potential PET-MAD, which knows no charge, relaxed 42 starts of the bare defect and 56 with the passivant, and proposed their forms. Rough neutral single points, and then the relaxed states' orbitals, suggested which charges could be stable with the Fermi level between about -0.9 and 6.6 eV on HSE06's scale below. No charge past ±4 was tried, nor past ±2 in a cell that differs from the clean one only by an O atom or an added H. r²SCAN relaxed the likeliest forms, and any that were built by rule, with the charge +2, +1, 0 or −1 when bare and +2, +1 or 0 with the passivant. In each charge that the bare defect or the passivated one held, it also relaxed any new form among the lowest two that another learned potential found from those forms and 32 or more distortions. For the bare and the passivated defect that search had two rounds, whose starts and forms are counted together, repeats included. The second had more and other distortions, and handed up to twice as many forms to r²SCAN. HSE06 relaxed the lowest of them, and further starts. Each charge's lowest state was then solved again with a free spin and a search for lower electronic states. A charge counts only if it stays at the defect, and its periodic images are removed by this study's own solution of Komsa and Pasquarello's model for layered dielectrics. The single points are only of the charges that HSE06 holds. So small a cell can't show a shallow level. A layer's band edges are calculated apart, in the same functional on a k-mesh, and lined up by the potential at its inner atoms. They are the bulk material's, and lack a thin layer's confinement, though a monolayer's are those of the lone sheet. A crystal's have r²SCAN's shift from spin–orbit coupling, which nothing else has, and a glass's lie in the tails of its bands. No energy has vibrations or temperature.", "known_errors": "Against 10 measured activation energies of H₂'s reaction with dangling bonds and of the H's loss, with zero-point terms, HSE06 was 0.35 eV off on average (16% of their size). That missed our marks, but beat predicting no change between like cases. The others' mean misses were: HISS 0.36 eV (17%), r²SCAN 0.39 eV (18%). At the Si and Ge of a channel, its barriers counted from H₂ in the gas were on average 0.33 eV too low (21%), and its energies to free an H atom 0.48 eV too high (18%). Some of the measured barriers count from H₂ dissolved in the oxide, which could move that first error by 0.1 eV (6%) either way. Those are all in Si, SiGe, SiC or SiO₂, and no other material's, passivant's or step's energy was checked. r²SCAN's anharmonic X–H stretches were on average 2.6% from 12 measured ones, some of them on free surfaces. That failed our check, as it did no better between like cases than predicting no change. Against 10 measured levels of dangling bonds at Si and SiC under SiO₂, HSE06 was 0.58 eV off on average (28% of the gap). That failed our check, as it did no better between like cases than predicting no change. On Si its +1/0 levels were on average 0.31 eV too low (28%), and its 0/−1 levels 0.13 eV too high (12%). On SiC those of a C adatom over a second-layer C, which may not be the measured centre, were 2.01 eV too high (62%). Against 46 measured levels of main-group defects in bulk crystals, placed in the middle of such stacks' channels, HSE06 gave a value for 43, and was 0.13 eV off on average (7% of the gap). That missed our marks, but beat predicting no change between like cases. Against 24 measured levels of transition metals placed likewise, HSE06 was 0.18 eV off on average (13% of the gap). That passed our check. Against 9 measured levels in insulators, which are less surely assigned, HSE06 gave a value for 7, and was 0.54 eV off on average (8% of the insulator's calculated gap), mostly too low. That missed our marks, but beat predicting no change between like cases. Against 36 measured valence offsets at insulators, HSE06 was 0.73 eV off on average (36% of their size), mostly too low. That missed our marks, but beat predicting no change between like cases. HSE06's isotropic hyperfine couplings were a median of 22% from 9 measured ones. That missed our marks, but beat predicting no change between like cases. This stack's HSE06 barrier for holes from amorphous HfO₂ into amorphous SiO₂, as a mean over its interfaces, is 0.30 eV (30%) under the median of 2 laboratories' measurements. A 4×4 k-mesh moved r²SCAN's formation energies of seven defects by up to 0.03 eV (about 1%) in a stack on Si that is 12 Å wide, and a Si vacancy's by 0.18 eV (about 5%) in one of 11 Å. The search for forms had one round unless the method says two, and it can miss a lower one, above all in a glass. After one round, a harder search put some charge over 0.1 eV lower in r²SCAN in 18 of 70 random defects, by 0.55 eV on average (19% of those formation energies) and up to 1.3. After two, a third round did so in 8 of 50 others, by 0.47 eV on average (23% of those formation energies) and up to 1.0. A state with fewer than two unpaired electrons had our DFT code's light search for lower electronic states, and its standard one lowered none of 180 such states. In 139 defects, VASP's r²SCAN levels on the same structures differed by 0.02 eV on average (0.8% of the first layer's HSE06 gap). In 73 cases drawn at random, a wider search from another seed found a passivated form over 0.1 eV lower in r²SCAN for 21, by up to 3.44 eV (74% of its binding energy). In 69 cases, VASP's r²SCAN binding energy on the same structures differed by 0.03 eV on average (0.5%).", "notes": ["The lone interstitial: In HSE06's charge 0 it brings the new bond Si127–F226. In HSE06's charge −1 it brings the new bond Si127–F226.", "Bare: No vacancy was annealed. An ionic glass can close up around an ionised one, so charge +2 may reach lower forms, which would raise its levels. In two bulk cells of amorphous IGZO, anneals gained 0.5 to 0.9 eV, though much of that may have been the glass's own ageing.", "With the passivant: Other charges were tried only in r²SCAN, which gave none that HSE06 took up. This cell can't show a shallow level."], "conventions": "Edges, levels and orbitals count from each functional's own valence edge of amorphous HfO₂, where that layer comes nearest to the bare defect, though a lone interstitial inside that layer counts from the edge at its own place. A built-in field makes that edge vary with depth, which moves any energy that changes the charge. A binding energy is what it takes to remove the passivant, and a reaction energy is negative where passivation gives energy off. An energy at an edge or at mid-gap has the Fermi level there in amorphous HfO₂, and each defect in its lowest held charge. Atoms keep their numbers in the clean stack, added ones follow those, and z runs across the layers. Each near atom is at its periodic image nearest the defect, so a bond may cross the cell's edge. An IAO charge is an atom's charge in our DFT code's intrinsic atomic orbitals.", "band_edges_eV": {"HSE06": {"amorphous HfO₂": {"valence": 0.0, "conduction": 5.55}, "amorphous SiO₂": {"valence": -0.91, "conduction": 6.56}}, "HISS": {"amorphous HfO₂": {"valence": 0.0, "conduction": 6.36}, "amorphous SiO₂": {"valence": -1.03, "conduction": 7.52}}, "TASK": {"amorphous HfO₂": {"valence": 0.0, "conduction": 5.32}, "amorphous SiO₂": {"valence": -0.97, "conduction": 7.53}}, "r²SCAN": {"amorphous HfO₂": {"valence": 0.0, "conduction": 4.44}, "amorphous SiO₂": {"valence": -0.83, "conduction": 5.53}}}, "binding_energy_eV": {"against 2 free F atoms": {"with both in charge 0": {"HSE06": 10.93, "HISS": 11.35, "r²SCAN": 11.55}, "at the valence edge": {"HSE06": 3.93, "HISS": 3.15, "r²SCAN": 6.18}, "at mid-gap": {"HSE06": 9.48, "HISS": 9.51, "r²SCAN": 10.63}, "at the conduction edge": {"HSE06": 10.93, "HISS": 11.35, "r²SCAN": 11.55}}, "against 2 separate atoms of interstitial F, as found at one place 5.5 Å into the amorphous SiO₂": {"at the valence edge, where HSE06 gives that the charge 0": {"HSE06": 2.73, "r²SCAN": 4.1}, "at mid-gap, where HSE06 gives that the charge −1": {"HSE06": 5.23, "r²SCAN": 5.34}, "at the conduction edge, where HSE06 gives that the charge −1": {"HSE06": 1.13, "r²SCAN": 1.82}}}, "reaction_energy_at_mid-gap_eV": {"exchanging atoms with F₂ molecules": {"HSE06": -7.93, "HISS": -8.21, "r²SCAN": -8.92}, "from 2 HF, giving off H₂": {"HSE06": -2.12, "HISS": -2.13, "r²SCAN": -3.28}}, "effect on the gap of amorphous HfO₂": {"bare, it has a deep level in the gap; with the passivant, it is neutral across the gap": ["HSE06", "HISS", "r²SCAN"]}, "lowest_held_charges_as_the_Fermi_level_rises_through_that_gap": {"bare": {"HSE06": ["+2", "0"], "HISS": ["+2", "0"], "TASK": ["+2", "0"], "r²SCAN": ["+2", "0"]}, "passivated": {"HSE06": ["0"], "HISS": ["0"], "r²SCAN": ["0"]}}, "charge_transition_levels_eV": {"bare": {"+2/+1, which are never the lowest together in HSE06": {"HSE06": 4.38, "HISS": 4.92, "TASK": 4.33, "r²SCAN": 3.45}, "+2/0": {"HSE06": 3.5, "HISS": 4.1, "TASK": 3.33, "r²SCAN": 2.68}, "+1/0, which are never the lowest together in HSE06": {"HSE06": 2.62, "HISS": 3.27, "TASK": 2.32, "r²SCAN": 1.92}}, "passivated": "No deep level was found."}, "agreement_of_the_functionals": {"spread_of_the_binding_energy_at_mid-gap": "1.15 eV, or 12% of HSE06's binding energy", "all_give_the_reaction_with_the_elements_one_sign": true, "all_give_one_effect_on_the_gap": true}, "bare_at_mid-gap_in_HSE06": [{"charge": "+2", "net_spin_moment_mu_B": 0, "atoms": [{"atom": "Si146", "bonds_angstrom": {"O212": 1.577, "O91": 1.594, "O71": 1.621, "O78": 1.692}, "bond_angles_degrees": [96.3, 103.4, 106.4, 110.0, 114.8, 122.2], "iao_charge": 1.82, "iao_charge_in_the_clean_stack": 1.77}, {"atom": "Hf7", "bonds_angstrom": {"O168": 2.009, "O104": 2.025, "O200": 2.083, "O164": 2.106, "O107": 2.183, "O52": 2.52}, "iao_charge": 1.67, "iao_charge_in_the_clean_stack": 1.67}, {"atom": "Hf30", "bonds_angstrom": {"O215": 1.973, "O118": 2.014, "O82": 2.085, "O169": 2.086, "O161": 2.232, "O78": 2.326}, "iao_charge": 1.61, "iao_charge_in_the_clean_stack": 1.63}, {"atom": "Hf5", "bonds_angstrom": {"O221": 1.987, "O188": 2.054, "O104": 2.062, "O117": 2.078, "O215": 2.086, "O86": 2.475}, "iao_charge": 1.54, "iao_charge_in_the_clean_stack": 1.54}, {"atom": "O156", "bonds_angstrom": {"Hf18": 2.011, "Hf20": 2.096, "Hf31": 2.26}, "bond_angles_degrees": [92.1, 106.4, 153.3], "iao_charge": -0.78, "iao_charge_in_the_clean_stack": -0.79}, {"atom": "O71", "bonds_angstrom": {"Si146": 1.621, "Si148": 1.638}, "bond_angles_degrees": [154.0], "iao_charge": -0.9, "iao_charge_in_the_clean_stack": -0.91}, {"atom": "Si155", "bonds_angstrom": {"O199": 1.563, "O79": 1.646, "O161": 1.657, "O78": 1.664}, "bond_angles_degrees": [95.1, 96.9, 110.5, 113.3, 115.6, 121.4], "iao_charge": 1.72, "iao_charge_in_the_clean_stack": 1.79}], "distances_across_the_defect_angstrom": {"Si146–Hf30": 3.93, "Hf7–Hf30": 4.81, "Si146–Hf7": 4.92}, "new_bonds_angstrom": {"O71–Si146": 1.62, "Si155–O161": 1.66}, "broken_bonds_angstrom": {"Hf5–O156": 2.9, "O71–Si155": 2.55}, "largest_move_of_a_host_atom_angstrom": {"within 5 Å": 1.35, "beyond": 0.38}, "localised_orbitals": [{"eV": 5.11, "spin": "both", "filling": 0.0, "share_on_the_near_atoms": 0.56, "largest_shares": {"Hf30": 0.27, "Hf2": 0.06, "O215": 0.05, "Hf1": 0.04}}], "included_correction_for_periodic_images_eV": 0.18}], "passivated_in_HSE06": [{"charge": "0", "net_spin_moment_mu_B": 0, "atoms": [{"atom": "F226", "bonds_angstrom": {"Si146": 1.718, "Hf30": 2.365, "Hf7": 2.639}, "bond_angles_degrees": [102.0, 106.2, 143.3], "iao_charge": -0.5}, {"atom": "F227", "bonds_angstrom": {"Si146": 1.754, "Hf7": 2.189}, "bond_angles_degrees": [120.8], "iao_charge": -0.49}, {"atom": "Si146", "bonds_angstrom": {"O212": 1.607, "O91": 1.612, "F226": 1.718, "F227": 1.754, "O78": 1.774}, "iao_charge": 1.84, "iao_charge_in_the_clean_stack": 1.77}, {"atom": "Hf7", "bonds_angstrom": {"O104": 2.045, "O168": 2.075, "O164": 2.107, "O200": 2.114, "O107": 2.154, "F227": 2.189, "F226": 2.639}, "iao_charge": 1.68, "iao_charge_in_the_clean_stack": 1.67}, {"atom": "Hf30", "bonds_angstrom": {"O161": 2.019, "O118": 2.08, "O215": 2.092, "O169": 2.152, "O82": 2.206, "O78": 2.219, "F226": 2.365}, "iao_charge": 1.62, "iao_charge_in_the_clean_stack": 1.63}, {"atom": "O52", "bonds_angstrom": {"Si144": 1.6, "Si150": 1.614}, "bond_angles_degrees": [150.5], "iao_charge": -0.93, "iao_charge_in_the_clean_stack": -0.91}], "distances_across_the_defect_angstrom": {"Si146–Hf30": 3.29, "Si146–Hf7": 3.44, "Hf7–Hf30": 4.75}, "new_bonds_angstrom": {"Hf7–F226": 2.64, "Hf7–F227": 2.19, "Hf30–F226": 2.37, "Si146–F226": 1.72, "Si146–F227": 1.75}, "broken_bonds_angstrom": {"Hf7–O52": 2.92}, "largest_move_of_a_host_atom_angstrom": {"within 5 Å": 0.39, "beyond": 0.23}, "included_correction_for_periodic_images_eV": 0.0, "near_atoms_angstrom": {"F226": [0.31, -0.7, -0.4], "Si146": [-0.86, -0.6, 0.85], "F227": [-0.49, 1.11, 0.7], "Hf7": [0.77, 1.84, -0.93], "O91": [-0.04, -0.75, 2.23], "O168": [-1.18, 1.61, -1.6], "O78": [-1.13, -2.3, 0.42], "O212": [-2.45, -0.37, 0.83], "O52": [1.86, 1.01, 1.65], "Si144": [1.53, -0.36, 2.41], "O164": [2.6, 0.8, -1.0], "O200": [0.87, 0.83, -2.78], "O169": [-1.0, -1.34, -2.58], "Hf30": [0.02, -2.83, -1.4], "O87": [2.37, -1.5, 1.66], "O107": [1.56, 3.21, 0.53], "O118": [1.71, -2.23, -2.46], "O82": [1.62, -3.47, -0.02], "Si150": [2.57, 2.45, 1.6], "O213": [-3.27, 2.07, 0.53], "Si139": [-3.71, 0.67, 1.15], "O104": [0.92, 3.68, -1.82], "O60": [-1.48, 2.0, 3.41], "O161": [-1.76, -3.64, -1.9], "O215": [0.44, -4.77, -2.05]}}], "higher_forms_with_the_passivant": {"charge 0": {"r²SCAN": [{"eV_higher": 0.84, "net_spin_moment_mu_B": 0, "new_bonds_angstrom": {"Hf7–F226": 2.74, "Hf15–O216": 2.57, "Hf15–F226": 2.38, "Hf18–O177": 2.27, "Hf30–F226": 2.14, "Si146–F227": 1.58}, "broken_bonds_angstrom": {"Hf7–O52": 3.37, "Hf23–O177": 3.15}}, {"eV_higher": 1.01, "net_spin_moment_mu_B": 0, "new_bonds_angstrom": {"Hf7–F226": 2.69, "Hf30–F226": 2.08, "Si146–F227": 1.58}}]}}, "charges_tried_and_not_held_with_the_passivant": {"r²SCAN": {"+2": "the charge or a change of bonds went elsewhere in the stack", "+1": "a hole lay in the stack's own filled states, wholly or in part"}}, "run_times": ["r²SCAN relaxation in our DFT code, 2 runs (225 to 226 atoms): 92 to 870 s each on 16 vCPUs (AMD EPYC, AMD EPYC 9755).", "search of the defect's forms with the learned potential PET-MAD, 6 runs (224 to 226 atoms): 196 to 619 s each on 16 vCPUs (AMD EPYC).", "r²SCAN single point with a search for lower states in our DFT code (225 atoms): 206 s on 16 vCPUs (AMD EPYC).", "r²SCAN rough single points on the proposed forms in our DFT code, 9 runs (224 to 226 atoms): 47 to 260 s each on 16 vCPUs (AMD EPYC 9755, Intel Xeon 6975P-C).", "r²SCAN relaxation in our DFT code, 64 runs (224 to 226 atoms): 12 to 52 s each on one H100.", "relaxations with a learned potential, and not DFT, 13 runs (224 to 226 atoms): 7 to 24 s each on one shared H100.", "r²SCAN single point with a search for lower states in our DFT code, 8 runs (224 to 226 atoms): 15 to 37 s each on one H100.", "HSE06 relaxation in our DFT code (225 atoms): 489 s on 16 vCPUs (AMD EPYC).", "HSE06 single point with a search for lower states in our DFT code (225 atoms): 54 s on one H200.", "HSE06 relaxation in our DFT code, 10 runs (224 to 226 atoms): 18 to 77 s each on one H100.", "HSE06 single point with a search for lower states in our DFT code, 6 runs (224 to 226 atoms): 49 to 62 s each on one H100.", "HISS single point with a search for lower states in our DFT code, 4 runs (224 to 226 atoms): 64 to 72 s each on one H100.", "HISS single point with a search for lower states in our DFT code (225 atoms): 68 s on one H200.", "TASK single point with a search for lower states in our DFT code, 3 runs (224 atoms): 15 to 24 s each on one H100.", "TASK single point with a search for lower states in our DFT code (225 atoms): 221 s on 16 vCPUs (AMD EPYC)."]}